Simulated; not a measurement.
{"formula": "ZnBe3O4", "space_group": "I-42m", "property": "elastic stiffness", "method": {"name": "r²SCAN, from the stresses under strains of about 1% with the atoms relaxed, at 0 K", "program": "dft", "known_error": "In our tests of r²SCAN on semiconductors and insulators without moments, the bulk modulus was typically 6% from the measured one (167 crystals), and the shear modulus 4%, mostly too high (57)."}, "notes": ["The constants are the independent ones, in Voigt's notation, with x along a and y in the plane of a and b.", "The first three moduli are a polycrystal's, as Hill's means of Reuss's and Voigt's bounds, and they give the sound speeds and the Debye temperature. The hydrostatic bulk modulus is a single crystal's, in the limit of zero pressure. The minimum conductivity is Cahill's estimate of what vibrations alone would carry in the same solid fully disordered, at high temperature, and isn't the crystal's.", "An elastically stable crystal can still have unstable vibrations.", "The remaining notes are on the crystal's structure and ground state.", "The gap in r²SCAN is typically 20 to 30% too narrow, by our tests."], "structure": {"cell": {"a": 4.021, "c": 7.839}, "sites": [["Zn", "2a", 0, 0, 0], ["Be", "2b", 0, 0, 0.5], ["Be", "4d", 0, 0.5, 0.25], ["O", "8i", 0.2209, 0.2209, 0.3631]], "relaxed_in": "r²SCAN", "starting_structure": "a calculated one from the Materials Project"}, "values": {"bulk_modulus_GPa": 202, "shear_modulus_GPa": 115, "young_modulus_GPa": 289, "poisson_ratio": 0.26, "elastically_stable": true, "elastic_constants_GPa": {"C11": 312, "C12": 150, "C13": 155, "C33": 275, "C44": 156, "C66": 155}, "density_g_per_cm3": 4.1, "hydrostatic_bulk_modulus_GPa": 202, "bulk_modulus_bounds_GPa": [202, 202], "shear_modulus_bounds_GPa": [107, 123], "universal_anisotropy_index": 0.76, "bulk_over_shear_modulus": 1.76, "young_moduli_along_x_y_z_GPa": [207, 207, 172], "linear_compressibilities_along_x_y_z_per_TPa": [1.52, 1.52, 1.92], "longitudinal_sound_speed_km_per_s": 9.3, "transverse_sound_speed_km_per_s": 5.29, "mean_sound_speed_km_per_s": 5.88, "debye_temperature_K": 878, "minimum_lattice_thermal_conductivity_W_per_m_K": 2.8}, "ground_state": {"method": "r²SCAN", "program": "dft", "energy_above_hull_meV_per_atom": 83, "magnetic_order": "none"}, "run_times": {"this_property": ["r²SCAN relaxation in a fixed cell for the elastic constants, 2 runs (8 atoms, 7×7×7 k-mesh, 4 steps): 8 s each on 16 vCPUs (AMD EPYC).", "r²SCAN relaxation in a fixed cell for the elastic constants, 3 runs (8 atoms, 7×7×7 k-mesh): from 5 s (1 step) to 13 s (5 steps) on 4 vCPUs (AMD EPYC), summing to 31 s.", "Together these used 6.3 vCPU-minutes."]}}